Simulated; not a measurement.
{"formula": "CaTa6Sn6", "space_group": "P6/mmm", "property": "optical response and colour of a metal", "method": {"name": "r²SCAN", "program": "dft", "known_error": "In our tests on 21 metals, its reflectance near 633 nm missed the measured one by 4 percentage points in the median, but by 19 to 28 in copper, TiN and AuAl₂, and in an earlier test by 38 in VN."}, "notes": ["The spectrum is that of independent particles, without local fields or spin–orbit coupling. The free electrons' damping isn't calculated, but taken as 0.1 eV. The transitions between bands are smeared by 0.1 eV, and their lifetimes, which would smooth peaks and dips, are left out.", "A reflectance is a flat surface's at normal incidence, and the colour is that of its mirror reflection in daylight. They and ε are means over polarisations. The film is free-standing and has that mean ε, and the sunlight is AM1.5G. The sphere is far smaller than the wavelength, and a value for a range is a mean over photon energy.", "The lowest plasmon is taken as the first energy at which ε₁ rises through zero with an ε₂ under 2, or under 5 if that zero is sharp. The strongest peak of energy loss can lie far higher. Over 8 eV ε₁ often grazes zero, so the plasmon can be many eV wide, and another zero could have counted. Its energy hasn't been tested against measurement.", "The remaining notes are on the crystal's structure and ground state.", "r²SCAN puts grey tin, the reference for Sn, about 0.1 eV per atom too far below white tin, the metal (against the real difference in Mehl et al., arXiv:2010.07168). So a metal's formation energy can be about 0.1 eV too high for each Sn atom, as our fit to measured intermetallics also finds, with a wide scatter. That changes its energy above the hull only where elemental Sn is a competing phase."], "structure": {"cell": {"a": 5.761, "c": 9.669}, "sites": [["Ca", "1a", 0, 0, 0], ["Ta", "6i", 0.5, 0, 0.2506], ["Sn", "2c", "1/3", "2/3", 0], ["Sn", "2d", "1/3", "2/3", 0.5], ["Sn", "2e", 0, 0, 0.3131]], "relaxed_in": "r²SCAN", "starting_structure": "a guess, made by putting other elements into another crystal's structure, and relaxing or resizing it with learned potentials"}, "values": {"unscreened_plasma_energy_of_free_electrons_eV": 2.76, "least_unscreened_plasma_energy_over_polarisations_eV": 1.94, "polarisation_of_plasmon_and_onset": "across c", "lowest_plasmon_eV": 17.08, "interband_onset_eV": null, "reflectance_percent": {"450 nm": 45, "550 nm": 47, "633 nm": 51, "650 nm": 52}, "permittivity_at_633_nm": {"ε1": 2.2, "ε2": 19}, "interband_ε2": {"0.5 eV": 47, "0.75 eV": 50, "1 eV": 44, "1.25 eV": 29, "1.5 eV": 23, "2 eV": 18, "3 eV": 14, "5 eV": 13}, "colour_CIELAB": {"L*": 75, "a*": 2, "b*": 3, "C*": 3}, "sunlight_absorbed_by_an_opaque_piece_percent": 45, "daylight_through_a_10_nm_film_percent": 27, "width_of_hyperbolic_range_eV": 0.0, "absorption_of_a_small_sphere_in_water_um2_per_um3": {"400 to 700 nm": 14, "700 to 1350 nm": 5.1}, "mean_interband_ε2_from_800_to_2500_nm": 39}, "ground_state": {"method": "r²SCAN", "program": "dft", "energy_above_hull_meV_per_atom": 21, "magnetic_order": "none"}, "notes_on_the_results": {"notes": ["The free electrons' plasma energy is 2.76 eV (3.1 across c and 1.9 along c). The plasmon is given for light polarised across c, where the crystal conducts best. That polarisation's ε₁ first rises through zero at 0.50 eV, but with an ε₂ of 62 that is too damped to count as a plasmon. The lowest zero that is sharp, or has little loss, is the plasmon at 17.08 eV.", "For light polarised across c, the ε₂ of the transitions between bands is already over 1 at 0.3 eV, the lowest energy that is looked at, so no onset is given. A clear window, in which it stays under 1 just above the plasmon, is looked for only where the plasmon lies under 5 eV.", "At 633 nm, depending on the polarisation, it reflects 49% across c and 54% along c, a contrast of 4 points by the unrounded values.", "The absorption of a small sphere of it in water has no strong, clear peak between 0.5 and 5 eV, but rises to 40 μm² per μm³ by 5 eV. The sphere's plasmon needs ε₁ near −3.5 and a small ε₂.", "From 0.88 eV to 1.91 eV, ε₁ is negative for one polarisation and positive for another, and that is the widest of several such stretches. But to count as hyperbolic it has to be larger in size than ε₂ in both, and no such range is 0.05 eV wide. Within that stretch it comes nearest at 1.12 eV, where ε is −10 + 38i across c and 9.3 + 31i along c."]}, "run_times": {"this_property": ["r²SCAN single point with independent-particle optics (13 atoms, 320 k-points, 201 bands, k·p interpolation between the k-points): 1.9 min on 4 vCPUs (AMD EPYC)."]}}